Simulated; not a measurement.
{"material": "amorphous SiO₂/largely crystalline HfO₂ with an oxide layer of 75% Te and 25% Ga", "family": "dipole layers between amorphous silica and largely crystalline hafnia", "design": {"dopant": "Ga", "codopant": "Te", "share": 75}, "added_cations_1e14_per_cm2": {"Ga": 1.81, "Te": 5.44}, "method": "Learned potentials made this structure. NEP89 quenched the two films, and PET-MAD relaxed them, and then, with every mass set to 25 u, melted the middle of the stack at 5000 K, held it at 3200 K for 4.5 ps, cooled it to 1400 K in 9 ps and then to 100 K, and relaxed it. r²SCAN at 500 eV (PAW, Γ point, dipole correction) then relaxed it for up to 12 steps, towards 0.12 eV/Å. Atoms tagged 0 stayed where the potentials put them, and those tagged 2 moved as one body. The undoped stacks' and crystalline oxides' values were calculated beforehand in the DFT code, with the same PAW files. A threshold shift is the vacuum step of a blank, which is the same stack with a layer of HfO₂, less this stack's.", "check_against_measurements": "This method missed its check: for six elements, differences between mean shifts were 0.32 V off, where 0.25 was allowed and predicting no change gives 0.44. That supports a large change's direction, and not its size. The other quantities are unchecked. No measured shift was compared for Ga. No measured shift was compared for Te.", "limits": "There is no silicon channel, gate metal or fixed charge, and the layer was put at the interface by hand. The potentials have no explicit long-range electrostatics. PET-MAD's energies favour large dipoles more than r²SCAN's do, so it probably exaggerates differences between layers. The slab's free faces can set its gap. The melt's height is fixed by an assumed volume for each oxide, which the added thickness mostly repeats.", "note": "This is one small glass. Its step scatters from glass to glass by 0.6 to 1.2 V, depending on the layer, so only the mean of many is a prediction. A state's shares are as the DFT code divides it among the atoms, and another division would give other shares.", "zero_of_the_shifts": "The blank only adds HfO₂ to HfO₂, which should shift nothing, yet its vacuum step lies 0.26 ± 0.05 V from that of the stack with no layer, for an unknown cause. So the zero of these shifts is unsure by about that much, and those from the blank were mostly more negative than the measured ones.", "threshold_shift_of_all_cells_V": {"mean": -0.64, "standard_error": 0.068, "cells": 127, "mean_from_the_stack_with_no_layer": -0.374}, "r2SCAN": {"vacuum_step_hafnia_less_silica_eV": -0.86, "slab_gap_eV": 3.507, "highest_filled_state_shares": {"Si": 0.0, "O": 0.94, "Hf": 0.05, "Te": 0.01, "Ga": 0.0}, "lowest_empty_state_shares": {"Si": 0.0, "O": 0.48, "Hf": 0.15, "Te": 0.36, "Ga": 0.01}, "threshold_shift_V": -0.756, "largest_force_left_eV_per_angstrom": 0.089, "dopants": {"Ga": {"effective_coordination_number": 3.9, "oxygen_bond_angstrom": 1.863, "share_of_its_oxygens_on_Si": 0.12, "share_of_its_oxygens_on_Hf": 0.75}, "Te": {"effective_coordination_number": 3.31, "oxygen_bond_angstrom": 1.912, "share_of_its_oxygens_on_Si": 0.2, "share_of_its_oxygens_on_Hf": 0.75}}, "Si_O_Si_bridges": 45, "oxygens_on_one_Si": 6, "O_O_bonds": 0}, "structure_from_the_learned_potentials": {"cell_angstrom": [10.5, 10.5, 30.0], "elements": "Si O Si O O O O O O Si O O O O Si Si O Si O Si O O O O Si O Si Si O O Si O O Si Si Si O O O Si O Si O O O Si Si Si Si O O O O O O O O O O O Si Si O O Si O O Si O O O O Hf O O O O O O O O O O O Hf Hf Hf O Hf O O O O O Hf Hf O O Hf O Hf O O O Hf O O O O Hf Hf O O Hf O O O O Hf Hf O O Hf Hf O O Hf O O Hf O O O Hf Hf O O O Hf O Hf O Hf O O O O O O Te O Te Te Ga O Ga O O O O Te O Te O O O Te", "tags": "11101010110010101110000110000110000010011010110111100110111000100001110011112122211211121222111221212222121122212221211121121112211112211221222211111111111111111111111", "positions_angstrom": [[6.178, 9.84, 10.857], [10.33, 0.94, 10.536], [2.581, 8.752, 11.715], [9.895, 1.526, 6.341], [6.204, 2.529, 12.396], [2.95, 8.216, 5.619], [3.794, 8.37, 12.667], [3.954, 6.67, 9.044], [8.797, 2.179, 12.262], [9.981, 1.115, 12.167], [7.539, 0.433, 5.572], [5.524, 9.154, 5.544], [1.418, 7.611, 11.877], [8.316, 4.594, 7.984], [8.818, 10.146, 14.56], [4.426, 3.384, 8.867], [3.644, 1.853, 12.588], [7.242, 4.452, 9.168], [2.052, 2.144, 10.593], [0.412, 2.685, 6.884], [1.203, 8.597, 7.53], [1.874, 0.763, 8.508], [1.94, 2.366, 6.467], [7.436, 5.773, 10.101], [8.244, 5.944, 11.528], [10.326, 4.081, 6.319], [7.068, 9.426, 6.014], [8.041, 10.284, 8.614], [0.317, 2.795, 8.513], [5.545, 8.576, 10.052], [2.187, 1.382, 12.028], [9.375, 7.399, 7.564], [2.1, 6.208, 7.113], [9.219, 7.242, 5.947], [4.06, 9.236, 6.273], [2.875, 1.327, 7.318], [0.834, 1.801, 12.823], [3.12, 4.274, 8.538], [8.546, 5.795, 5.622], [7.613, 3.121, 11.8], [6.277, 9.331, 12.388], [1.636, 7.568, 6.34], [7.687, 7.203, 12.321], [5.764, 4.244, 8.513], [7.532, 3.2, 10.18], [4.907, 2.035, 11.56], [8.265, 1.59, 6.449], [4.175, 8.248, 9.256], [0.56, 6.877, 10.71], [4.555, 3.129, 10.45], [7.598, 10.182, 10.156], [0.289, 7.352, 5.414], [3.415, 0.221, 6.274], [9.86, 5.982, 11.316], [2.95, 8.81, 10.125], [9.588, 9.929, 8.278], [7.86, 4.601, 12.396], [5.212, 0.634, 10.805], [9.563, 10.339, 13.073], [7.849, 1.303, 8.028], [10.303, 8.498, 8.328], [2.657, 5.803, 8.588], [1.495, 5.99, 9.718], [7.112, 9.356, 7.646], [8.732, 4.411, 6.44], [4.313, 8.902, 7.824], [8.168, 8.371, 5.412], [0.932, 1.647, 9.519], [2.093, 10.268, 12.023], [10.405, 8.084, 9.862], [4.19, 2.051, 7.964], [7.878, 3.098, 5.948], [4.353, 5.861, 17.838], [0.721, 0.34, 20.932], [9.44, 4.881, 18.425], [8.232, 3.396, 20.428], [0.808, 4.308, 24.586], [5.73, 2.505, 19.544], [4.31, 4.308, 24.587], [0.81, 9.557, 24.587], [9.562, 1.899, 22.577], [1.519, 0.439, 17.31], [4.308, 4.632, 21.07], [7.81, 9.556, 24.586], [4.215, 2.51, 17.933], [6.248, 4.228, 20.523], [5.914, 0.509, 19.993], [4.311, 9.557, 24.587], [2.405, 4.048, 20.45], [6.061, 9.874, 22.767], [6.058, 1.901, 22.578], [9.561, 9.874, 22.766], [9.612, 2.128, 18.123], [5.994, 5.744, 19.192], [3.839, 9.339, 17.243], [2.559, 8.406, 24.158], [4.307, 7.117, 24.524], [1.045, 5.579, 20.926], [9.561, 3.157, 24.16], [7.743, 5.731, 20.972], [4.31, 5.742, 23.057], [7.812, 4.307, 24.588], [7.812, 7.115, 24.527], [4.312, 1.867, 24.534], [6.884, 7.842, 16.033], [2.56, 4.626, 22.768], [2.194, 8.066, 16.772], [5.527, 8.797, 19.635], [9.561, 4.621, 22.764], [6.06, 3.156, 24.16], [9.561, 8.406, 24.158], [7.766, 0.8, 20.836], [0.81, 7.115, 24.531], [4.312, 0.495, 23.061], [2.554, 7.152, 22.573], [0.42, 3.249, 20.395], [0.811, 1.866, 24.533], [5.924, 9.718, 16.222], [9.655, 5.04, 20.303], [9.859, 3.87, 16.818], [2.562, 1.904, 22.579], [4.706, 0.501, 18.281], [7.314, 7.357, 19.582], [2.56, 3.158, 24.162], [9.502, 7.193, 19.784], [3.182, 4.355, 18.615], [9.475, 1.829, 20.17], [6.062, 4.624, 22.769], [6.061, 7.15, 22.575], [9.682, 8.939, 20.616], [7.807, 8.8, 20.865], [4.215, 0.334, 20.987], [3.602, 10.421, 15.638], [7.812, 0.492, 23.06], [0.81, 5.744, 23.057], [2.735, 9.398, 19.327], [0.453, 5.574, 16.23], [7.81, 1.865, 24.529], [0.812, 0.494, 23.06], [4.938, 7.656, 17.121], [7.812, 5.741, 23.058], [9.564, 7.149, 22.575], [6.06, 8.407, 24.157], [2.561, 9.878, 22.77], [0.553, 2.662, 15.854], [7.02, 5.827, 16.114], [3.434, 6.859, 19.386], [8.164, 3.471, 15.874], [9.878, 0.054, 15.722], [5.655, 0.574, 14.936], [3.301, 5.619, 16.07], [1.843, 1.271, 15.592], [6.432, 4.105, 15.574], [10.132, 0.435, 17.478], [8.284, 8.663, 14.874], [2.428, 0.568, 20.207], [5.38, 4.134, 17.219], [7.696, 8.004, 17.828], [5.773, 2.001, 16.19], [5.64, 7.421, 14.385], [5.655, 7.467, 12.564], [7.568, 0.702, 14.558], [3.852, 8.286, 20.489], [3.107, 2.466, 16.32], [2.81, 2.177, 19.527], [9.595, 10.194, 19.068], [1.833, 6.661, 15.549]]}, "structure_after_r2SCAN": {"cell_angstrom": [10.5, 10.5, 30.0], "elements": "Si O Si O O O O O O Si O O O O Si Si O Si O Si O O O O Si O Si Si O O Si O O Si Si Si O O O Si O Si O O O Si Si Si Si O O O O O O O O O O O Si Si O O Si O O Si O O O O Hf O O O O O O O O O O O Hf Hf Hf O Hf O O O O O Hf Hf O O Hf O Hf O O O Hf O O O O Hf Hf O O Hf O O O O Hf Hf O O Hf Hf O O Hf O O Hf O O O Hf Hf O O O Hf O Hf O Hf O O O O O O Te O Te Te Ga O Ga O O O O Te O Te O O O Te", "tags": "11101010110010101110000110000110000010011010110111100110111000100001110011112122211211121222111221212222121122212221211121121112211112211221222211111111111111111111111", "positions_angstrom": [[6.204, 9.81, 10.856], [10.401, 0.924, 10.543], [2.637, 8.78, 11.739], [9.895, 1.526, 6.341], [6.26, 2.522, 12.381], [2.95, 8.216, 5.619], [3.849, 8.398, 12.698], [3.954, 6.67, 9.044], [8.806, 2.051, 12.234], [10.088, 1.1, 12.176], [7.539, 0.433, 5.572], [5.524, 9.154, 5.544], [1.463, 7.642, 11.88], [8.316, 4.594, 7.984], [9.239, 10.128, 14.645], [4.426, 3.384, 8.867], [3.701, 1.884, 12.59], [7.247, 4.444, 9.176], [2.102, 2.167, 10.577], [0.412, 2.685, 6.884], [1.203, 8.597, 7.53], [1.874, 0.763, 8.508], [1.94, 2.366, 6.467], [7.451, 5.744, 10.143], [8.283, 5.909, 11.56], [10.326, 4.081, 6.319], [7.068, 9.426, 6.014], [8.041, 10.284, 8.614], [0.317, 2.795, 8.513], [5.576, 8.543, 10.056], [2.246, 1.42, 12.023], [9.375, 7.399, 7.564], [2.1, 6.208, 7.113], [9.219, 7.242, 5.947], [4.06, 9.236, 6.273], [2.875, 1.327, 7.318], [0.902, 1.876, 12.807], [3.12, 4.274, 8.538], [8.546, 5.795, 5.622], [7.681, 3.066, 11.774], [6.365, 9.319, 12.382], [1.636, 7.568, 6.34], [7.71, 7.128, 12.407], [5.764, 4.244, 8.513], [7.565, 3.174, 10.16], [4.958, 2.025, 11.56], [8.265, 1.59, 6.449], [4.199, 8.243, 9.261], [0.591, 6.905, 10.722], [4.596, 3.11, 10.443], [7.618, 10.169, 10.155], [0.289, 7.352, 5.414], [3.415, 0.221, 6.274], [9.892, 6.008, 11.327], [2.998, 8.83, 10.145], [9.588, 9.929, 8.278], [7.994, 4.522, 12.393], [5.24, 0.609, 10.82], [9.839, 10.304, 13.103], [7.849, 1.303, 8.028], [10.303, 8.498, 8.328], [2.657, 5.803, 8.588], [1.506, 6.001, 9.723], [7.112, 9.356, 7.646], [8.732, 4.411, 6.44], [4.313, 8.902, 7.824], [8.168, 8.371, 5.412], [0.964, 1.663, 9.523], [2.159, 10.305, 12.034], [10.428, 8.1, 9.863], [4.19, 2.051, 7.964], [7.878, 3.098, 5.948], [4.944, 5.859, 17.966], [1.37, 0.338, 21.01], [10.086, 4.864, 18.502], [8.874, 3.394, 20.493], [1.462, 4.347, 24.662], [6.362, 2.503, 19.577], [4.963, 4.348, 24.662], [1.463, 9.596, 24.663], [10.215, 1.938, 22.653], [2.062, 0.376, 17.305], [4.963, 4.563, 21.157], [8.463, 9.595, 24.662], [4.798, 2.511, 18.016], [6.897, 4.213, 20.599], [6.547, 0.521, 20.035], [4.964, 9.596, 24.662], [3.036, 4.042, 20.562], [6.714, 9.913, 22.843], [6.712, 1.94, 22.653], [10.214, 9.913, 22.842], [10.2, 2.108, 18.183], [6.628, 5.718, 19.261], [4.327, 9.343, 17.348], [3.212, 8.446, 24.233], [4.96, 7.156, 24.6], [1.687, 5.583, 21.006], [10.214, 3.196, 24.235], [8.384, 5.733, 21.044], [4.964, 5.781, 23.132], [8.466, 4.346, 24.663], [8.466, 7.154, 24.603], [4.965, 1.906, 24.609], [7.306, 7.847, 16.099], [3.213, 4.665, 22.844], [2.746, 7.979, 16.917], [6.174, 8.803, 19.727], [10.214, 4.66, 22.84], [6.714, 3.196, 24.236], [10.214, 8.445, 24.234], [8.397, 0.804, 20.905], [1.464, 7.154, 24.606], [4.965, 0.534, 23.137], [3.208, 7.192, 22.649], [1.05, 3.243, 20.466], [1.464, 1.905, 24.608], [6.438, 9.755, 16.36], [10.299, 5.037, 20.38], [10.412, 3.843, 16.89], [3.215, 1.943, 22.654], [5.236, 0.497, 18.38], [7.962, 7.338, 19.63], [3.214, 3.198, 24.237], [10.124, 7.198, 19.834], [3.773, 4.362, 18.712], [10.111, 1.826, 20.236], [6.715, 4.663, 22.844], [6.714, 7.189, 22.651], [10.31, 8.93, 20.699], [8.442, 8.791, 20.912], [4.871, 0.366, 21.061], [4.11, 10.403, 15.718], [8.465, 0.531, 23.135], [1.463, 5.783, 23.133], [3.369, 9.375, 19.442], [1.067, 5.51, 16.3], [8.464, 1.904, 24.605], [1.465, 0.533, 23.136], [5.453, 7.682, 17.286], [8.466, 5.78, 23.133], [10.217, 7.188, 22.651], [6.714, 8.446, 24.232], [3.215, 9.917, 22.845], [1.084, 2.61, 15.923], [7.365, 5.861, 15.92], [4.102, 6.826, 19.597], [8.65, 3.555, 16.028], [10.349, -0.02, 15.774], [6.132, 0.564, 15.05], [3.9, 5.598, 16.18], [2.406, 1.268, 15.632], [6.91, 4.055, 15.612], [10.682, 0.402, 17.516], [8.662, 8.652, 14.892], [3.076, 0.562, 20.302], [5.968, 4.148, 17.289], [8.247, 7.922, 17.831], [6.276, 1.981, 16.295], [5.811, 7.743, 14.534], [5.726, 7.509, 12.735], [8.035, 0.734, 14.72], [4.524, 8.308, 20.603], [3.64, 2.437, 16.416], [3.418, 2.174, 19.612], [10.219, 10.186, 19.144], [2.43, 6.615, 15.65]]}, "run_times": ["melt and quench of 2 cells with the learned potential PET-MAD, 64 runs (167 atoms): 2,304 to 5,700 s each on 4 vCPUs (AMD EPYC, Intel Xeon).", "r²SCAN relaxation, 128 runs (167 atoms): 124 to 1,288 s each on 16 vCPUs (AMD EPYC, Intel Xeon).", "HSE06 single point, 3 runs (167 atoms): 437 to 602 s each on 16 vCPUs (AMD EPYC)."]}